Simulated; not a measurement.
{"formula": "MgNi4Ag", "space_group": "F-43m", "property": "magnetic ordering temperature, exchange couplings and magnons", "method": {"name": "r²SCAN linear response, with a classical Monte Carlo", "program": "The DFT code and UppASD 6.0.2"}, "notes": ["The spins are turned slightly, with all the electrons free to relax, and the energy is mapped on E = −Σ J e·e over pairs of unit vectors, so a positive J favours parallel spins.", "The Curie–Weiss temperature is much rougher than an ordering temperature, and can have the wrong sign where couplings compete.", "A coupling's neighbours are the number of such pairs that an atom of its first site has, on average."], "caution": "Some of these results are doubtful; see the notes after them.", "structure": {"cell": {"a": 6.733}, "sites": [["Mg", "4a", 0, 0, 0], ["Ni", "16e", 0.6251, 0.6251, 0.6251], ["Ag", "4c", 0.25, 0.25, 0.25]], "relaxed_in": "r²SCAN", "starting_structure": "a calculated one from the Alexandria database"}, "values": {"curie_temperature_K": 195, "mean_field_temperature_K": 299, "curie_weiss_temperature_K": 299, "model_keeps_the_order": true, "magnon_bandwidth_meV": 572, "mean_spins_with_what_they_induce_μB": {"Ni": 0.43}, "chief_couplings": [{"pair": "Ni–Ni", "distance_Å": 2.38, "neighbours": 6, "J_meV": 12.4}, {"pair": "Ni–Ni", "distance_Å": 4.12, "neighbours": 12, "J_meV": 1.6}, {"pair": "Ni–Ni", "distance_Å": 4.76, "neighbours": 6, "J_meV": -2.8}, {"pair": "Ni–Ni", "distance_Å": 4.76, "neighbours": 6, "J_meV": -0.4}, {"pair": "Ni–Ni", "distance_Å": 6.3, "neighbours": 24, "J_meV": 0.35}, {"pair": "Ni–Ni", "distance_Å": 7.14, "neighbours": 6, "J_meV": -0.6}, {"pair": "Ni–Ni", "distance_Å": 7.14, "neighbours": 12, "J_meV": 0.0}, {"pair": "Ni–Ni", "distance_Å": 8.58, "neighbours": 24, "J_meV": -0.25}, {"pair": "Ni–Ni", "distance_Å": 8.58, "neighbours": 12, "J_meV": -0.04}]}, "ground_state": {"method": "r²SCAN", "program": "dft", "energy_above_hull_meV_per_atom": 77, "magnetic_order": "ferromagnetic"}, "notes_on_the_results": {"notes": ["In this calculation it is a metal.", "All of one atom's couplings add up to: Ni +77.2 meV. The model fades them out between 12 and 24 Å, and each sum is of the faded ones, though the chief couplings are given whole.", "In the model this order is stable against every small turn, so no spiral, canting or other order lies lower. But the DFT code, with all the couplings that its k-mesh gives and none faded out, warned that the order is unstable. So it is doubtful that the order holds, though the model keeps it.", "Moments this small change their size as they turn, which the model leaves out, so the temperatures may be wrong by a factor of two or more. Couplings that oppose this order cancel 36% of those that favour it. The Monte Carlo's figure is sensitive to errors in that share.", "The magnons are from linear spin-wave theory without anisotropy, and the stiffness D of ħω = Dq² is 247 meV Å². That is an exchange stiffness A of 2.2 pJ/m. But the long waves depend too much on distant couplings for that to be given as a value. The higher magnons would be broadened by the electrons' spin flips. The model holds these small moments at a fixed size, so its magnons may be far off.", "The response is on a k-mesh of 1,331 points, with a smearing of 0.1 eV.", "A metal's distant couplings converge slowly. In our test on 142 metals of up to 16 atoms, by the force theorem, a k-mesh 1.5 times as fine, with the couplings faded out by 36 Å, changed the mean-field temperature by a median 1%. It changed those stiffnesses and magnon speeds that we would give as values by a median 3%, and one in ten by over 14%, and it reversed the order's stability against small turns in 9 of the metals.", "The remaining notes are on the crystal's structure and ground state.", "DFT often gives a metal weak moments that the real one lacks, so this one's may not be real."]}, "run_times": {"this_property": ["r²SCAN single point (6 atoms, 6×6×6 k-mesh, spin-polarised, light settings): 6 s on 4 vCPUs (AMD EPYC).", "r²SCAN single point with exchange couplings (6 atoms, 11×11×11 k-mesh, spin-polarised): 6.1 min on 8 vCPUs (Intel Xeon).", "UppASD, classical Heisenberg Monte Carlo temperature scan with the model's ground state and spin waves (4 spins and 6,080 couplings per cell, supercells of some thousands of spins): 9.1 min on 4 vCPUs (AMD EPYC).", "Together these used 86 vCPU-minutes."]}}